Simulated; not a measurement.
{"property": "capture of carriers at a defect's level", "host": "silicon", "formula": "Si", "space_group": "Fd-3m", "defect": "Pt on a site of Si", "symbol": "Pt_Si", "level": "(+2/+1)", "series": ["Capture at the levels of Pt_Si in silicon", "Capture at the (+2/+1) level of Pt_Si in silicon, alone and with a neighbouring defect", "Capture at the (+2/+1) level of defects on a site of Si in silicon", "Capture at the (+2/+1) level of Pt on a group-IV site, in several hosts"], "method": "Every value is calculated by DFT, and not measured, in our plane-wave PAW DFT code. Each is under its method's name: the screened hybrid HSE06; DD-r²SCAN, which is r²SCAN with a share of 1/ε∞ = 0.089 of unscreened exact exchange; the middle-range hybrid HISS; or plain r²SCAN, whose gap is too narrow. The cell has 216 sites, on r²SCAN's lattice, with a shifted 2×2×2 k-mesh and smooth cutoffs centred on 330 eV (HSE06 and HISS) and 570 eV (DD-r²SCAN and r²SCAN). Each charge's start came from a search of many sites, shapes and spins in r²SCAN and HSE06, on an earlier build. HSE06 relaxed those starts. To find two states that a downhill path joins, one charge's structure is then given the other charge and relaxed. Each method relaxed both states at those spins, and followed each along the line through the minima, with closed shells kept unpolarised. Lower electronic states were searched for at both minima's structures, and not at the other points. The points take a looser SCF tolerance than the default, which moved a test's energy by under 0.2 meV. Where the carrier leaves its orbital on the defect, the difference of the two curves is extended as a straight line. Levels have Kumagai and Oba's correction (Phys. Rev. B 89, 195205), and count from that method's own band edges. Cross-sections follow Alkauskas, Yan and Van de Walle (Phys. Rev. B 90, 075202), on each method's anharmonic curves. All take HSE06's electron–phonon coupling with the bands within 26 meV of the edge, uncorrected for the cell's charge, and a point charge's Sommerfeld factor at HSE06's harmonic mean mass. That analysis is by our own code. There is no spin–orbit coupling, dispersion term, vibrational entropy or narrowing of the gap by vibrations.", "lab_check": {"result": "This kind missed most of the marks that were set before it was compared with measurements. Only its levels passed. The figures are HSE06's, mostly for Si, Ge and GaN, and no gate oxide or silicon nitride was checked.", "levels": "Passed in HSE06 and DD-r²SCAN, and missed in the other two. 55 of 57 were found, and missed by 0.13 eV on average (10% of the gap), and by up to 0.67. DD-r²SCAN's missed by 0.13, HISS's by 0.18 and r²SCAN's by 0.28. Differences within a host missed by 0.14 eV, which is 90% of their mean size, though those over 0.2 eV had the right sign in 93% of pairs. The only three in oxides (Ga₂O₃ and ZnO) were all about 0.4 eV too shallow (34 to 71% of their depth). HSE06's gaps of GaN and AlN are 8% too narrow, and the other hybrids' 5 to 16% too wide. Oxides' gaps may be further off.", "relaxation_energies": "Missed. 20 were too large by 0.17 eV on average (53% of the measured mean), as an offset and not a factor, and the other hybrids' were larger still. In GaN about 0.07 eV of that comes from how the measured ones are defined. Changes within a host were good to 28%, and those over 0.1 eV had the right sign in 96% of pairs. Ten phonon energies were 37% too low, largely as they leave out the ions beyond the cell.", "light": "Missed. All 16 energies were too low, by 0.45 eV on average (17%; DD-r²SCAN's missed by 12% and HISS's by 11%) and by up to 1.3 in ZnO, though changes over 0.2 eV within a host all had the right sign. Ten widths in GaN were within 11% on average, but their order was unreliable.", "cross_sections": "Missed badly. 30 of 44 got a value. The 16 that release under three times their relaxation energy were off by a median factor of 10, and by up to 10⁵. The other 14 were off by a median factor of about 6,000, and by up to 10¹⁰ or more, nearly all too low, as were all 7 at attractive centres.", "barriers": "Missed. The cross-sections' own had a value for only 11, which missed by 0.02 eV on average, or as much as their size. Of the 16 classical barriers on the curves, 8 were under 0.1 eV, and the rest were 0.12 to 2.3 eV. So a high barrier or a small cross-section here doesn't show that the real capture is slow."}, "known_error": "A random sample, of 69 levels of 25 defects, was repeated in HSE06 in a cell about twice as large, at one k-point. In gaps over 2 eV the levels moved by 0.3% of the gap on average, the relaxation energies by 1.5% of their mean and the barriers by 5% of theirs. In narrower gaps those were 1.3%, 7% and 27%, the last mostly in a few cases. Cross-sections typically moved under twofold, but at worst by over 10⁵ (in Ge). By the later, fuller set of those repeats, about one in nine distances between the minima, and one in seven Huang–Rhys factors, moved by 10% or more. Searching 26 crossings in all coordinates changed their barriers by about 20% of their mean, and lowered 5 by over 0.1 eV. In a small cell, VASP's HSE06 repeated 172 sums of the two relaxation energies to 0.3% of their mean in the wider gaps, and to 0.5% in the narrower. In one more it ended in another electronic state, and was 55% higher. A barrier that rests on an extended curve is rough. Searching 61 defects again, with three times the random moves, found a lower state at 7 of their 183 stable charges (4%).", "definitions": "Q is the mass-weighted distance along the straight line from the higher charge's minimum (x = 0) to the lower's (x = 1). A charge's relaxation energy is its energy at the other's structure above its own minimum. Its phonon energy is from the cell's curvature along Q about that minimum, and its Huang–Rhys factor counts the phonons in its relaxation. A barrier on the curves is the least classical energy at which the two states meet, with the carrier at its band's edge. Tunnelling or a crossing off the line can make a real activation energy far lower, and a repulsive centre's field adds to it. Marcus's is (released − λ)²/4λ, for the mean relaxation energy λ, where the two are within twofold. A capture is inverted if it releases more than the final charge's relaxation energy. Light's energies are vertical ones, between the level and that band's edge. They're given where they lie in the gap and both charges keep the carrier on the defect, and don't show that it glows. A width is at half height, for a Gaussian. It takes one vibration along the line for all those in the cell, and so is narrower than they would give wherever soft and stiff ones both take part. A cross-section is for direct capture by many phonons alone, into one final structure, and is the coefficient over √(3kT/m), with the density-of-states mass. It leaves out capture through excited or hydrogen-like states, other vibrations, Auger capture and light, so a real one can be far larger. The carrier is taken to be in its band, though many oxides trap holes by themselves. A host's atom between the sites, with an empty site beside it, has sometimes just swung aside by about 1 Å, with its bonds whole. A small v is a vacancy.", "notes_with_values_in_HSE06_unless_they_name_another_method": ["Some of these results are doubtful; see the notes after them."], "band_gap_eV": {"HSE06": 1.14, "DD-r²SCAN": 1.15, "HISS": 1.42, "r²SCAN": 0.77}, "level_above_valence_band_eV": {"HSE06": 0.04, "DD-r²SCAN": 0.04, "HISS": 0.09, "r²SCAN": -0.06}, "distance_between_the_minima_u½Å": {"HSE06": 2.16, "DD-r²SCAN": 2.03, "HISS": 2.22, "r²SCAN": 1.89}, "longest_move_of_an_atom_Å": {"HSE06": 0.11, "DD-r²SCAN": 0.11, "HISS": 0.11, "r²SCAN": 0.1}, "states": [{"charge": 2, "net_spin_μB": 0, "structure_in_HSE06": "One Pt lies on a 4-fold site of Si, with 4 Si at 2.38 Å.", "relaxation_energy_eV": {"HSE06": 0.13, "DD-r²SCAN": 0.11, "HISS": 0.15, "r²SCAN": 0.09}, "phonon_energy_meV": {"HSE06": 16, "DD-r²SCAN": 16, "HISS": 16, "r²SCAN": 15}, "Huang_Rhys_factor": {"HSE06": 8.1, "DD-r²SCAN": 7.2, "HISS": 9.2, "r²SCAN": 6.1}}, {"charge": 1, "net_spin_μB": 1, "structure_in_HSE06": "One Pt lies on a 4-fold site of Si, with 4 Si at 2.36 Å.", "relaxation_energy_eV": {"HSE06": 0.14, "DD-r²SCAN": 0.12, "HISS": 0.16, "r²SCAN": 0.04}, "phonon_energy_meV": {"HSE06": 16, "DD-r²SCAN": 16, "HISS": 16, "r²SCAN": 16}, "Huang_Rhys_factor": {"HSE06": 8.7, "DD-r²SCAN": 7.8, "HISS": 9.5, "r²SCAN": 2.4}}], "electron_capture": {"reaction": "Pt_Si(+2) + e⁻ → Pt_Si(+1)", "centre": "attractive", "energy_released_eV": {"HSE06": 1.1, "DD-r²SCAN": 1.11, "HISS": 1.33, "r²SCAN": 0.84}, "barrier_rests_on_an_extended_curve_in": "HSE06, DD-r²SCAN and HISS", "barrier_on_the_curves_eV": {"HSE06": 1.81, "DD-r²SCAN": 2.04, "HISS": 2.28}, "Marcus's_barrier_eV": {"HSE06": 1.8, "DD-r²SCAN": 2.06, "HISS": 2.25}, "emitted_light_eV": {"HSE06": 0.97, "DD-r²SCAN": 0.99, "HISS": 1.17}, "its_width_at_0_K_eV": {"HSE06": 0.11, "DD-r²SCAN": 0.1, "HISS": 0.12}, "doubts_on_the_cross_section": "In HSE06 the capture releases over three times its relaxation energy, where one vibration gives far too little, and other routes usually take over. An attractive centre often captures much faster through its hydrogen-like states.", "direct_multiphonon_cross_section_at_300_K_cm²": {"HSE06": "under 1e-24", "DD-r²SCAN": "under 1e-24", "HISS": "under 1e-24"}, "in_HSE06": {"coupling_eV_per_u½Å": 0.0036, "coupling_taken_at": "Pt_Si(+1)", "Sommerfeld_factor_at_300_K": 15.0}}, "hole_capture": {"reaction": "Pt_Si(+1) + h⁺ → Pt_Si(+2)", "centre": "repulsive", "energy_released_eV": {"HSE06": 0.04, "DD-r²SCAN": 0.04, "HISS": 0.09, "r²SCAN": -0.06}, "barrier_rests_on_an_extended_curve_in": "r²SCAN", "barrier_on_the_curves_eV": {"HSE06": 0.02, "DD-r²SCAN": 0.01, "HISS": 0.01, "r²SCAN": 0.11}, "Marcus's_barrier_eV": {"HSE06": 0.02, "DD-r²SCAN": 0.01, "HISS": 0.01}, "absorbed_light_that_frees_the_carrier_eV": {"HSE06": 0.17, "DD-r²SCAN": 0.16, "HISS": 0.25}, "direct_multiphonon_cross_section_at_300_K_cm²": {"HSE06": 2.6e-16, "DD-r²SCAN": 2.8e-16, "HISS": 5.5e-16, "r²SCAN": 2.3e-17}, "its_range_among_the_hybrids_in_decades": 0.3, "in_HSE06": {"coupling_eV_per_u½Å": 0.021, "coupling_taken_at": "Pt_Si(+2)", "Sommerfeld_factor_at_300_K": 0.042, "coefficient_at_300_K_cm³_per_s": 4e-09, "cross_section_cm²": {"150 K": 9e-17, "450 K": 3.7e-16}, "its_activation_energy_near_300_K_eV": 0.03}}, "agreement_between_methods": {"the_level_lies": {"in the gap's lower half": "HSE06, DD-r²SCAN and HISS", "outside the gap": "r²SCAN"}, "the_lower_barrier_on_the_curves_is": {"the hole's": "HSE06, DD-r²SCAN and HISS"}, "the_electron's_capture_is": {"inverted": "HSE06, DD-r²SCAN, HISS and r²SCAN"}, "the_hole's_capture_is": {"not inverted": "HSE06, DD-r²SCAN, HISS and r²SCAN"}, "range_of_λ_among_the_hybrids_as_percent_of_its_mean": 26}, "atoms_in_HSE06": {"orbital_that_takes_the_carrier": "By Löwdin's projections at x = 0.5 and one k-point, which can make like atoms differ, it has 24% on Si2 (mostly p), 16% on Si1 (mostly p) and 13% on Pt1 (mostly d), and 9% on the half of the atoms that is furthest from the defect.", "bonds_and_near_distances_that_change_most_Å_from_+2_to_+1": ["Si6–Si2 2.369 → 2.328", "Si5–Si1 2.369 → 2.328", "Si7–Si5 2.380 → 2.348", "Si8–Si6 2.380 → 2.348", "Si9–Si7 2.366 → 2.348", "Si8–Si10 2.366 → 2.348"], "columns": "atom | place at x = 0, in Å from the defect's middle | move to x = 1, in Å | moments at x = 0 and 1, in μB", "nearest_atoms": ["Pt1 | 0.00 0.00 0.00 | -0.10 0.00 0.00 | 0.00 0.21", "Si1 | -1.37 -1.37 1.37 | 0.06 -0.06 0.07 | 0.00 0.13", "Si2 | -1.37 1.37 -1.37 | 0.06 0.06 -0.06 | 0.00 0.13", "Si3 | 1.37 -1.37 -1.37 | -0.04 0.05 0.05 | 0.00 0.03", "Si4 | 1.37 1.37 1.37 | -0.04 -0.05 -0.05 | 0.00 0.03", "Si5 | 0.03 -2.72 2.72 | -0.01 -0.06 0.06 | 0.00 0.04", "Si6 | 0.03 2.72 -2.72 | -0.01 0.06 -0.06 | 0.00 0.04", "Si7 | -1.37 -4.08 4.08 | 0.00 -0.04 0.04 | 0.00 0.03", "Si8 | -1.37 4.08 -4.08 | 0.00 0.04 -0.04 | 0.00 0.03", "Si9 | 0.01 -5.44 5.44 | 0.00 -0.02 0.02 | 0.00 0.01", "Si10 | 0.01 5.44 -5.44 | 0.00 0.02 -0.02 | 0.00 0.01"]}, "curves_in_HSE06": {"columns": "x | Q in u½Å | the cell's energy in eV above its own minimum, of Pt_Si(+2) | of Pt_Si(+1). Brackets mark a point that the curve leaves out, as one charge's electrons are changing their state there or before it, and a dash one that wasn't obtained.", "points": ["-4.31 | -9.29 | 2.566 | –", "-3.13 | -6.75 | 1.389 | –", "-2.06 | -4.45 | 0.605 | –", "-1.04 | -2.23 | 0.149 | (0.247)", "0.00 | 0.00 | 0.000 | 0.136", "0.25 | 0.54 | 0.008 | 0.077", "0.50 | 1.08 | 0.033 | 0.035", "0.75 | 1.62 | 0.072 | 0.009", "1.00 | 2.16 | 0.126 | 0.000", "2.02 | 4.37 | 0.473 | 0.141", "3.11 | 6.71 | (1.017) | 0.600", "4.22 | 9.11 | – | 1.406", "5.35 | 11.55 | – | 2.647"]}, "repeats": {"HSE06_in_64_sites_at_one_k_point": {"level_above_valence_band_eV": -0.27, "distance_u½Å": 2.14, "relaxation_energies_eV": [0.15, 0.14], "barriers_eV": {"electron": "over 2.5", "hole": 0.31}, "sum_of_that_cell's_own_two_relaxation_energies_at_those_structures_eV": {"HSE06 in our DFT code": 0.293, "HSE06 in VASP 6.6.1, at 600 eV": 0.295, "the RPA on HSE06's orbitals, in our DFT code, for which one k-point is rough, above all in a narrow gap": 0.04}}, "HSE06_in_512_sites_at_one_k_point": {"level_above_valence_band_eV": 0.04, "distance_u½Å": 2.36, "relaxation_energies_eV": [0.14, 0.15], "barriers_eV": {"hole": 0.02}, "cross_sections_at_300_K_cm²": {"electron": "under 1e-24", "hole": 2.8e-16}}, "electron's_barrier_in_HSE06_by_a_search_in_all_coordinates_eV": "It was cut short, and gave no result."}, "host_crystal": {"primitive_cell_Å": ["0.0000 2.7221 -2.7221", "-2.7221 -2.7221 0.0000", "0.0000 2.7221 2.7221"], "supercell_matrix": [[-3, -6, -3], [-3, 0, 3], [-3, 0, -3]], "nearest_image_Å": 16.3, "means_over_directions_in_HSE06": {"optical_permittivity": 11.22, "static_permittivity": 11.2}, "masses_of_one_band_and_valley_in_HSE06": {"electron": {"density_of_states": 0.32, "harmonic_mean": 0.26}, "hole": {"density_of_states": 0.57, "harmonic_mean": 0.22}}}, "notes_on_the_results": {"notes_with_values_in_HSE06_unless_they_name_another_method": ["In r²SCAN the level lies outside the gap, so one of the two charges would give up its carrier to a band.", "In r²SCAN the level stops moving along the line before it reaches the conduction band. An excited state, which an extended curve may follow, or other motions could still take it there, so this doesn't show that electrons are captured slowly."]}, "run_times": ["HSE06 relaxation and search for lower electronic states in our DFT code, 3 runs (216 atoms): 29 to 93 s each on one H200.", "HSE06 in our DFT code: both charges' relaxations, the points of both curves, and the searches for lower electronic states (216 atoms): 313 s on one H200.", "HSE06 relaxation of the perfect supercell, and band edges in the primitive cell, in our DFT code (216 atoms): 14 s on one H100.", "HSE06 electron–phonon couplings with the band edges in our DFT code, 2 runs (216 to 512 atoms): 225 to 789 s each on one H200.", "DD-r²SCAN in our DFT code: both charges' relaxations, the points of both curves, and the searches for lower electronic states (216 atoms): 974 s on one H200.", "DD-r²SCAN relaxation of the perfect supercell, and band edges in the primitive cell, in our DFT code (216 atoms): 26 s on one H200.", "HISS in our DFT code: both charges' relaxations, the points of both curves, and the searches for lower electronic states (216 atoms): 416 s on one H200.", "HISS relaxation of the perfect supercell, and band edges in the primitive cell, in our DFT code (216 atoms): 37 s on one H200.", "r²SCAN in our DFT code: both charges' relaxations, the points of both curves, and the searches for lower electronic states (216 atoms): 2,859 s on 32 vCPUs (AMD EPYC).", "r²SCAN relaxation of the perfect supercell, and band edges in the primitive cell, in our DFT code (216 atoms): 57 s on 32 vCPUs (AMD EPYC).", "HSE06 in our DFT code: both charges' relaxations, the points of both curves, and the searches for lower electronic states, 2 runs (64 to 512 atoms): 66 to 1,099 s each on one H100.", "HSE06 relaxation of the perfect supercell, and band edges in the primitive cell, in our DFT code, 2 runs (64 to 512 atoms): 10 to 18 s each on one H200.", "HSE06 search for the two states' crossing in all coordinates, in our DFT code (216 atoms): 6,562 s on one H100.", "two points in the RPA on HSE06's orbitals in our DFT code, in the small cell, 2 runs (64 atoms): 161 to 237 s each on one H200."]}